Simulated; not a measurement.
{"formula": "BaMn2O(PO4)2", "space_group": "C2", "property": "band gap", "method": {"name": "HSE06, without phonons or spin–orbit coupling", "program": "dft", "known_error": "In our tests on 44 magnetic insulators of 3d metals, HSE06 missed the measured gap, mostly an edge of absorption, by 0.7 eV on average, and was usually too wide."}, "notes": ["The least direct gap is taken within one spin.", "HSE06's band edges were sought on its k-mesh, at points where the ground state's bands lie at or near their edges, and where its own levels pointed to a narrower gap. So a place that symmetry doesn't fix is usually taken from those bands, and is only rough.", "Excitations within a partly filled d shell can absorb light far below this gap.", "Coordinates of k are in the reciprocal axes of the conventional cell.", "The remaining notes are on the crystal's structure and ground state.", "r²SCAN+U can choose the wrong magnetic order, or give one to a crystal that really has none."], "caution": "The crystal's structure or ground state is in some doubt; see the notes after the results.", "structure": {"cell": {"a": 8.943, "b": 4.941, "c": 8.475, "beta": 94.86}, "sites": [["Ba", "2a", 0, 0, 0], ["Mn", "4c", 0.1455, 0.4988, 0.6188], ["P", "4c", 0.166, 0.482, 0.2549], ["O", "2b", 0, 0.6784, 0.5], ["O", "4c", 0.006, 0.4436, 0.7854], ["O", "4c", 0.2125, 0.3467, 0.4187], ["O", "4c", 0.2011, 0.7869, 0.2566], ["O", "4c", 0.2524, 0.8303, 0.8668]], "relaxed_in": "r²SCAN+U (U = 1.7 eV on Mn)", "starting_structure": "a calculated one from the Materials Project"}, "values": {"band_gap_eV": 3.33, "gap_type": "indirect", "valence_top_at": "zone-boundary point k = (1, 0, −0.5)", "conduction_bottom_at": "near k = (0.4, 0.4, 0.1)", "least_direct_gap_eV": 3.37, "least_direct_gap_at": "near k = (1, 0.14, 0)", "sizes_of_the_largest_moments_within_atomic_spheres_μB": {"Mn": 3.25}}, "ground_state": {"method": "r²SCAN+U", "program": "dft", "energy_above_hull_meV_per_atom": 30, "band_gap_eV": 1.77, "magnetic_order": "ferromagnetic", "kind_of_order_is_decided_in_this_method": false}, "notes_on_the_results": {"notes": ["Both edges belong to the majority spin.", "The remaining notes are on the crystal's structure and ground state.", "The magnetic order is undecided, since the lowest states are too close to rank with confidence."]}, "run_times": {"this_property": ["HSE06 single point with band energies (14 atoms, 50 k-points, bands at 4 k-points, spin-polarised): 3.0 min on 16 vCPUs (AMD EPYC)."]}}